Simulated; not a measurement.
{"formula": "C18H15FO", "space_group": "Pc", "property": "refractive index and optical absorption", "method": {"name": "r²SCAN+rVV10 by independent particles, moved to HSE06's gap, without excitons, local fields, phonons or spin–orbit coupling", "program": "dft", "known_error": "In our tests on three crystals of molecules or rare-gas atoms the refractive index was 6 to 9% too high, partly because their relaxed cells are denser than the measured ones."}, "notes": ["Local fields, which are strong in a molecule or a molecular ion, would lower the index most along its bonds, and can halve the birefringence, though they hardly changed a carbonate's.", "The onsets rest on HSE06's gap, which is too narrow in such crystals, and leave out excitons, which lower a real edge and so take back much of that error, or reverse it. In our two tests, that gap lay 0.3 and 0.4 eV above the measured edge of absorption.", "Coordinates of k are in the reciprocal axes of the conventional cell.", "The remaining notes are on the crystal's structure and ground state.", "In a crystal of molecules, the gap in r²SCAN+rVV10 was typically 35 to 45% narrower than by G₀W₀ in our tests."], "structure": {"cell": {"a": 5.565, "b": 8.823, "c": 13.222, "beta": 100.02}, "sites": [["C", "2a", 0, 0.0185, 0], ["C", "2a", 0.0263, 0.1988, 0.3909], ["C", "2a", 0.111, 0.0558, 0.428], ["C", "2a", 0.1378, 0.2747, 0.3164], ["C", "2a", 0.2298, 0.3404, 0.2524], ["C", "2a", 0.2621, 0.3071, 0.688], ["C", "2a", 0.2941, 0.44, -0.0027], ["C", "2a", 0.3306, 0.1609, 0.7201], ["C", "2a", 0.3409, 0.4136, 0.1734], ["C", "2a", 0.4289, 0.4263, 0.7063], ["C", "2a", 0.5436, 0.316, 0.1405], ["C", "2a", 0.5481, 0.3696, 0.0319], ["C", "2a", 0.5666, 0.1318, 0.771], ["C", "2a", 0.6668, 0.396, 0.7556], ["C", "2a", 0.7343, 0.2495, 0.7878], ["C", "2a", 0.7214, 0.1907, 0.5007], ["C", "2a", 0.8058, 0.0488, 0.5366], ["C", "2a", 0.8298, 0.2656, 0.4282], ["H", "2a", 0.0666, 0.1284, 0.029], ["H", "2a", 0.0788, 0.3293, 0.6477], ["H", "2a", 0.1884, 0.3857, 0.9298], ["H", "2a", 0.1998, 0.0692, 0.7047], ["H", "2a", 0.2643, 0.0049, 0.4001], ["H", "2a", 0.3064, 0.4389, 0.4816], ["H", "2a", 0.5849, 0.2741, 0.9846], ["H", "2a", 0.5706, 0.2425, 0.5301], ["H", "2a", 0.6202, 0.0177, 0.796], ["H", "2a", 0.6947, 0.4519, 0.0327], ["H", "2a", 0.7192, 0.32, 0.1916], ["H", "2a", 0.7201, 0.0085, 0.0932], ["H", "2a", 0.7643, 0.3761, 0.4003], ["H", "2a", 0.8033, 0.4848, 0.7686], ["H", "2a", 0.9197, 0.2271, 0.8255], ["O", "2a", 0.1621, 0.4178, 0.0805], ["F", "2a", 0.4642, 0.1652, 0.1385]], "relaxed_in": "r²SCAN+rVV10", "starting_structure": "a measured one from the Crystallography Open Database"}, "values": {"refractive_index_at_long_wavelengths": 1.79, "electronic_permittivity": 3.2, "refractive_index_at_589_nm": 1.84, "refractive_index_at_589_nm_by_polarisation": {"at 44° from c": 1.72, "along b": 1.88, "at 34° from a": 1.91}, "birefringence_at_long_wavelengths": 0.168, "birefringence_at_589_nm": 0.2, "abbe_number": 21, "onset_of_direct_absorption_at_1_per_μm_eV": 4.55, "onset_above_band_gap_eV": 0.01, "onset_of_direct_absorption_at_10_per_μm_eV": 4.59, "direct_absorption_at_589_nm_per_μm": 0, "efficiency_of_an_ideal_solar_cell_0.5_μm_thick_by_direct_absorption_percent": 0.0}, "ground_state": {"method": "r²SCAN+rVV10", "program": "dft", "energy_above_hull_meV_per_atom": 247, "magnetic_order": "none"}, "notes_on_the_results": {"notes": ["Every transition is moved up by 0.75 eV, which makes the least direct gap 4.55 eV, as in HSE06. That is also its band gap.", "The transition across r²SCAN+rVV10's least direct gap, at the zone-boundary point k = (0.5, 0.5, 0), is allowed: its Kane energy 2|p|²/m is 1.30 eV, as a mean over polarisations. Another strong transition lies only 0.11 eV higher, and isn't counted.", "Some polarisation reaches 1 per μm at 4.55 eV, and at 4.66 eV all of them do, a spread of 0.11 eV. The first polarisation lies at 32° from c and the last at 42° from a, 89° apart.", "Up to 12 eV, the mean ε₂, smoothed by 0.1 eV, has 5 peaks, of which the lowest in energy and the most prominent are 6.2 at 4.7 eV, 3.3 at 5.3 eV, 4.8 at 6.0 eV and 2.5 at 7.8 eV.", "The remaining notes are on the crystal's structure and ground state.", "Its volume ends 5% smaller than in the measured structure from which it began. The calculation leaves out thermal and zero-point expansion."]}, "run_times": {"this_property": ["HSE06 single point with band energies (70 atoms, 18 k-points, bands at 6 k-points): 56 s on 32 vCPUs (Intel Xeon).", "r²SCAN+rVV10 single point with independent-particle optics (70 atoms, 30 k-points, 261 bands, k·p interpolation between the k-points): 2.8 min on 16 vCPUs (Intel Xeon).", "r²SCAN+rVV10 single point with independent-particle optics (70 atoms, 30 k-points, 1 k-point for the optics, 103 empty bands): 23 s on 16 vCPUs (AMD EPYC).", "Together these used 81 vCPU-minutes."]}}